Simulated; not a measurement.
{"formula": "MnSnS3", "space_group": "Pnma", "property": "plasma frequency and Fermi velocity", "method": {"name": "r²SCAN+rVV10", "program": "The DFT code and BoltzTraP2 26.3.1", "known_error": "In our tests on 28 metals, its plasma frequencies missed the measured ones by 13% in the median and were mostly too high, most of all in the magnets Fe and FeSn, at 1.7 and 2.6 times the measured."}, "notes": ["BoltzTraP2 interpolated the bands from 245 irreducible k-points. The sums over the Fermi surface are at 300 K, without spin–orbit coupling. The plasma frequency is Drude's, unscreened. All electrons are taken to have one mean free path λ, which isn't calculated. Correlations that make electrons heavier are left out.", "These are the figures of the magnetic order that is given, and can change much with that order.", "The remaining notes are on the crystal's structure and ground state.", "Without a U, r²SCAN+rVV10 can turn an insulating sulfide or selenide with moments into a metal, as r²SCAN did GaV₄S₈ in our tests, though most such metals had no gap in HSE06 either.", "r²SCAN+rVV10 can give a metal moments that are too large, or that the real one lacks, and can choose the wrong order."], "caution": "Some of these results are doubtful; see the notes after them.", "values": {"plasma_frequency_eV": 1.25, "rms_fermi_velocity_1e5_m_per_s": 2.44, "resistivity_times_mean_free_path_1e-16_ohm_m2": 83.7, "lowest_plasma_frequency_eV": 1.14, "highest_plasma_frequency_eV": 1.31, "resistivity_times_mean_free_path_along_best_axis_1e-16_ohm_m2": 72.7, "resistivity_times_mean_free_path_along_worst_axis_1e-16_ohm_m2": 106, "spin_polarisation_of_current_percent": 84}, "structure": {"cell": {"a": 8.648, "b": 3.564, "c": 13.055}, "sites": [["Mn", "4c", 0.1574, 0.25, 0.0491], ["Sn", "4c", 0.0209, 0.25, 0.666], ["S", "4c", 0.0077, 0.25, 0.8978], ["S", "4c", 0.184, 0.25, 0.4891], ["S", "4c", 0.274, 0.25, 0.2107]], "relaxed_in": "r²SCAN+rVV10", "starting_structure": "a calculated one from the Open Quantum Materials Database"}, "ground_state": {"method": "r²SCAN+rVV10", "program": "dft", "energy_above_hull_meV_per_atom": 93, "magnetic_order": "ferromagnetic"}, "notes_on_the_results": {"notes": ["The plasma frequency is 1.31 eV along c, 1.31 along b and 1.14 along a, with a root mean square of 1.25.", "The resistivity times λ is 72.7 × 10⁻¹⁶ Ω m² along c, 78.9 along b and 106 along a, with a harmonic mean of 83.7.", "The mean plasma frequency is 1.20 eV for the majority spin and 0.35 eV for the minority spin, which add in squares. In these sums the two spins have 0.18 and 0.02 states per eV and atom, with root-mean-square velocities of 2.46 and 2.23 × 10⁵ m/s. With one relaxation time, the current's spin polarisation is 84%, in favour of the majority spin.", "In this method it has few carriers, whose number rests on a slight overlap of the bands, so these figures are only rough."]}, "run_times": {"this_property": ["r²SCAN+rVV10 single point with band energies, 5 runs (20 atoms, 224 k-points, spin-polarised): from 46 s (bands at 108 k-points) to 1.8 min (bands at 320 k-points) on 16 vCPUs (AMD EPYC), summing to 5.9 min.", "BoltzTraP2, band interpolation and Boltzmann transport, 3 runs (20 atoms, 12 bands): from 3 s (48 irreducible k-points) to 3 s (245 irreducible k-points) on 4 vCPUs (Intel Xeon), summing to 9 s.", "Together these used 96 vCPU-minutes."]}}